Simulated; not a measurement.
{"formula": "CsRbCaH4", "space_group": "I4mm", "property": "orbital make-up of the electronic states", "method": {"name": "r²SCAN, with Löwdin's projections of the states", "program": "our DFT code", "known_error": "In our tests on 61 crystals, our DFT code and VASP agreed within 0.05 eV on a centre and 1 point on a share nine times in ten, but another choice of orbitals often changes a share by 10 to 60% of itself, and typically moves a centre by 0.1 eV, or by 0.3 for an early metal's d and 0.7 for a metal's p."}, "notes": ["Our DFT code projects the states on free atoms' orbitals, made orthogonal by Löwdin's method, and our own script averages over energy, so counts and shares are approximate.", "A shell's centre is the mean energy of the middle 80% of its filled states, over all its element's atoms, and its marks are the means around their 10% and 90% points. Its count includes its share of the bonds, so a formally empty shell has one too.", "Energies are from the valence-band top, and states are counted down to −12 eV, or −17 for Cs 5p and Rb 4p. A shell may have gaps between its marks, so its centre is a mean and needn't be a level. Weight in a distant band can pull a mark far out, and the centre too.", "The shares of the highest filled and the lowest empty state are means over any states that are degenerate with them. Those within 0.3 eV can differ, since a flatter band nearby can outweigh that state.", "The empty d shell of Ca is projected on for the shares, and not for the counts.", "The empty d shell of Cs isn't projected on, so the other atoms' shares take in part of that weight.", "The d shell of Ca is wide enough to take in part of the neighbours' states, so its weight in the filled states can be too high.", "These states are calculated without spin–orbit coupling, which would split Cs 5p and Rb 4p.", "The remaining notes are on the crystal's structure and ground state.", "The gap in r²SCAN is typically 20 to 30% too narrow, by our tests."], "caution": "Some of these results are doubtful; see the notes after them.", "values": {"filled_shells": {"Cs 5p": {"electrons_per_atom": 6.0, "centre_eV": -7.67, "lower_mark_eV": -7.9, "upper_mark_eV": -7.5}, "Rb 4p": {"electrons_per_atom": 6.0, "centre_eV": -10.38, "lower_mark_eV": -10.4, "upper_mark_eV": -10.3}, "H 1s": {"electrons_per_atom": 1.6, "centre_eV": -0.71, "lower_mark_eV": -1.8, "upper_mark_eV": -0.2}}, "shares_within_0.3_eV_of_the_valence_band_top_percent": {"H 1s": 88, "Ca 3d": 2, "the rest": 11}, "shares_within_0.3_eV_of_the_conduction_band_bottom_percent": {"Ca 3d": 45, "H 1s": 3, "the rest": 52}, "shares_of_the_highest_filled_state_percent": {"H 1s": 92, "the rest": 8}, "shares_of_the_lowest_empty_state_percent": {"Ca 3d": 46, "H 1s": 1, "the rest": 53}}, "structure": {"cell": {"a": 4.537, "c": 15.194}, "sites": [["Cs", "2a", 0, 0, 0], ["Rb", "2a", 0, 0, 0.2942], ["Ca", "2a", 0, 0, 0.6501], ["H", "2a", 0, 0, 0.4972], ["H", "2a", 0, 0, 0.8004], ["H", "4b", 0, 0.5, 0.1529]], "relaxed_in": "r²SCAN", "starting_structure": "a calculated one from the Alexandria database"}, "ground_state": {"method": "r²SCAN", "program": "our DFT code", "energy_above_hull_meV_per_atom": 6, "magnetic_order": "none"}, "notes_on_the_results": {"notes": ["The highest energy at which Cs 5p holds most of the states is −7.39 eV, and the next band begins 4.70 eV above that. The highest energy at which Rb 4p holds most of the states is −10.24 eV, and the next band begins 2.25 eV above that.", "The rest of the states lies in shells that aren't named, such as most elements' outer s, or in no orbital, as between the atoms. At the conduction-band bottom it is so large that the named shells are a poor description. Most metals' empty p shells aren't projected on, so their neighbours' counts and shares take in part of that weight."]}, "run_times": {"this_property": ["Our DFT code, r²SCAN single point with density of states, 2 runs (7 atoms, 6×6×6 k-mesh, 13×13×13 k-mesh for the density of states): 19 to 20 s each on 16 vCPUs (Intel Xeon).", "Of these, the runs added for the analysis of the shells (methods run: r²SCAN) used 5.3 vCPU-minutes.", "Of these, the runs added for the analysis of the band edges (methods run: r²SCAN) used 5.1 vCPU-minutes.", "A calculation may also rest on runs that weren't added for it."]}}